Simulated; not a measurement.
{"series": "cyclo[C(CH2CH3)CH2CH2CH2CH2CH2]* → cyclo[C(CH2CH3)CH2CH2CH2CH2CH]* + H*, on the clean faces of conductors", "what_changes": "the face", "about": "These values are gathered from the members' own records, and the series may have further members that aren't given here. A pair of members is compared in the methods that have both. The methods disagree on it if two put it in opposite orders, each by more than any stated margin, and it's otherwise too close to tell if one is within that margin. Signs are counted likewise. A percentage is null where the mean size is within the margin. Agreement between methods doesn't show that they're right.", "quantities": [{"quantity": "the reaction's energy, in eV", "methods_and_checks": ["Plane-wave PAW DFT. rev-vdW-DF2 made the structures and vibrations, from starts that learned potentials proposed, and r²SCAN+rVV10, optB88-vdW and RPBE are single points on those structures. optB88-vdW is close kin to rev-vdW-DF2, so their agreement shows little, and RPBE has no dispersion, so it binds large fragments too weakly. A star marks what is adsorbed. Each fragment is alone in its cell on a clean face, where a film that grows is crowded and rough. Energies are electronic, with no zero-point energy unless they say so. Against 9 binding energies of H, O and small molecules on Ru, Rh and Ir, derived from measurements, the mean absolute error was 0.33 eV (29% of the mean size) in rev-vdW-DF2, 0.49 (43%) in r²SCAN+rVV10, 0.33 (29%) in optB88-vdW and 0.29 (25%) in RPBE. In rev-vdW-DF2, all of them were too strong. RPBE's error is mostly that of NH₃ and two alkanes, which it binds too weakly or not at all. In rev-vdW-DF2, 7 differences between them of over 0.2 eV (0.61 on average) were 25% off, and 100% had the right sign. So rev-vdW-DF2 missed our pass mark (0.2 eV and 25%, with differences under 50% off and 85% right in sign). Trends between faces are barely tested. No measured case had a halogen, a precursor or a large ligand, or was on Mo or a compound."], "members": [{"member": "Mo(110)", "rev-vdW-DF2": -0.78, "r²SCAN+rVV10": -0.85, "optB88-vdW": -0.71, "RPBE": -0.54}, {"member": "Mo(111)", "rev-vdW-DF2": -0.51, "r²SCAN+rVV10": -0.63, "optB88-vdW": -0.41, "RPBE": -0.29}, {"member": "Mo(321)", "rev-vdW-DF2": -0.7, "r²SCAN+rVV10": -0.8, "optB88-vdW": -0.72, "RPBE": -0.59}, {"member": "Ru(0001)", "rev-vdW-DF2": -0.62, "r²SCAN+rVV10": -0.72, "optB88-vdW": -0.48, "RPBE": -0.52}, {"member": "Ru(10-11)", "rev-vdW-DF2": -0.7, "r²SCAN+rVV10": -0.81, "optB88-vdW": -0.59, "RPBE": -0.45}, {"member": "Ru(10-15)", "rev-vdW-DF2": -0.71, "r²SCAN+rVV10": -0.85, "optB88-vdW": -0.62, "RPBE": -0.7}], "agreement": {"margin": 0.05, "all methods but RPBE": {"on_each_member's_sign": {"agree": 6, "disagree": 0}, "on_each_pair's_order": {"agree": 9, "disagree": 0, "too_close_to_tell": 6}}, "all methods": {"on_each_member's_sign": {"agree": 6, "disagree": 0}, "on_each_pair's_order": {"agree": 7, "disagree": 3, "too_close_to_tell": 5}}, "r²SCAN+rVV10 against rev-vdW-DF2": {"on_each_member's_sign": {"agree": 6, "disagree": 0}, "on_each_pair's_order": {"agree": 9, "disagree": 0, "too_close_to_tell": 6}, "mean_difference": -0.107, "mean_absolute_difference_as_percent_of_the_mean_size": 15.9, "mean_absolute_difference_in_changes_between_members_as_percent_of_their_mean_size": 25.9}, "optB88-vdW against rev-vdW-DF2": {"on_each_member's_sign": {"agree": 6, "disagree": 0}, "on_each_pair's_order": {"agree": 11, "disagree": 0, "too_close_to_tell": 4}, "mean_difference": 0.0817, "mean_absolute_difference_as_percent_of_the_mean_size": 13.2, "mean_absolute_difference_in_changes_between_members_as_percent_of_their_mean_size": 57.4}, "RPBE against rev-vdW-DF2": {"on_each_member's_sign": {"agree": 6, "disagree": 0}, "on_each_pair's_order": {"agree": 8, "disagree": 2, "too_close_to_tell": 5}, "mean_difference": 0.155, "mean_absolute_difference_as_percent_of_the_mean_size": 23.1, "mean_absolute_difference_in_changes_between_members_as_percent_of_their_mean_size": 106.8}}}, {"quantity": "the barrier, as the rise from the reactants to the highest of them, the top and the products, in eV", "methods_and_checks": ["Plane-wave PAW DFT. rev-vdW-DF2 made the structures and vibrations, from starts that learned potentials proposed, and r²SCAN+rVV10, optB88-vdW and RPBE are single points on those structures. optB88-vdW is close kin to rev-vdW-DF2, so their agreement shows little, and RPBE has no dispersion, so it binds large fragments too weakly. A star marks what is adsorbed. Each fragment is alone in its cell on a clean face, where a film that grows is crowded and rough. Energies are electronic, with no zero-point energy unless they say so. Against 15 barriers of small molecules on Ru, Rh, Ir and NiAl, derived from measurements (three are those of functionals that match molecular beams, one of them RPBE), the mean absolute error was 0.41 eV (46% of the mean size) in rev-vdW-DF2, 0.50 (55%) in r²SCAN+rVV10, 0.35 (39%) in optB88-vdW and 0.16 (18%) in RPBE. On average rev-vdW-DF2 put the 7 from the gas 0.56 eV (77%) too low, the 5 splittings on the surface 0.29 eV (31%) too low and the 3 recombinations 0.28 eV (22%) too high. In rev-vdW-DF2, 29 differences between them of over 0.2 eV (0.87 on average) were 58% off, and 86% had the right sign. So rev-vdW-DF2 missed our pass mark (0.2 eV and 25%, with differences under 50% off and 85% right in sign). RPBE met it. Trends between faces are barely tested. No measured case had a halogen, a precursor or a large ligand, or was on Mo or a silicide."], "members": [{"member": "Mo(110)", "rev-vdW-DF2": 0.19, "r²SCAN+rVV10": 0.2, "optB88-vdW": 0.21, "RPBE": 0.27}, {"member": "Mo(111)", "rev-vdW-DF2": 0.26, "r²SCAN+rVV10": 0.25, "optB88-vdW": 0.37, "RPBE": 0.41}, {"member": "Mo(321)", "rev-vdW-DF2": 0.2, "r²SCAN+rVV10": 0.22, "optB88-vdW": 0.2, "RPBE": 0.36}, {"member": "Ru(0001)", "rev-vdW-DF2": 0.51, "r²SCAN+rVV10": 0.52, "optB88-vdW": 0.54, "RPBE": 0.45}, {"member": "Ru(10-11)", "rev-vdW-DF2": 0.13, "r²SCAN+rVV10": 0.14, "optB88-vdW": 0.15, "RPBE": 0.24}, {"member": "Ru(10-15)", "rev-vdW-DF2": 0.21, "r²SCAN+rVV10": 0.18, "optB88-vdW": 0.24, "RPBE": 0.14}], "agreement": {"margin": 0.05, "all methods but RPBE": {"on_each_member's_sign": {"agree": 6, "disagree": 0}, "on_each_pair's_order": {"agree": 7, "disagree": 0, "too_close_to_tell": 8}}, "all methods": {"on_each_member's_sign": {"agree": 6, "disagree": 0}, "on_each_pair's_order": {"agree": 5, "disagree": 1, "too_close_to_tell": 9}}, "r²SCAN+rVV10 against rev-vdW-DF2": {"on_each_member's_sign": {"agree": 6, "disagree": 0}, "on_each_pair's_order": {"agree": 8, "disagree": 0, "too_close_to_tell": 7}, "mean_difference": 0.00167, "mean_absolute_difference_as_percent_of_the_mean_size": 6.0, "mean_absolute_difference_in_changes_between_members_as_percent_of_their_mean_size": 14.6}, "optB88-vdW against rev-vdW-DF2": {"on_each_member's_sign": {"agree": 6, "disagree": 0}, "on_each_pair's_order": {"agree": 10, "disagree": 0, "too_close_to_tell": 5}, "mean_difference": 0.035, "mean_absolute_difference_as_percent_of_the_mean_size": 14.0, "mean_absolute_difference_in_changes_between_members_as_percent_of_their_mean_size": 27.8}, "RPBE against rev-vdW-DF2": {"on_each_member's_sign": {"agree": 6, "disagree": 0}, "on_each_pair's_order": {"agree": 7, "disagree": 1, "too_close_to_tell": 7}, "mean_difference": 0.0617, "mean_absolute_difference_as_percent_of_the_mean_size": 42.0, "mean_absolute_difference_in_changes_between_members_as_percent_of_their_mean_size": 85.4}}}]}